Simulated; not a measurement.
{"formula": "BaCu(SeO3)2", "space_group": "C2/c", "property": "lattice thermal conductivity", "of": {"temperature_K": 600}, "method": {"name": "the phonons' Boltzmann equation with three-phonon, four-phonon and isotope scattering but none by spins, and wave-like tunnelling between branches, on forces from r²SCAN", "program": "The DFT code, phono3py 4.13 and FourPhonon 1.3, with our own scripts for the force constants", "known_error": "In our tests near 300 K, some in PBEsol, crystals that were too anharmonic for this method or had imaginary modes came out at 0.3 to 4 times the measured value."}, "notes": ["An element's sites are numbered in the order in which the structure lists them.", "Wavevectors q are in the reciprocal axes of the conventional cell.", "The remaining notes are on the crystal's structure and ground state.", "r²SCAN can choose the wrong magnetic order, or give one to a crystal that really has none."], "caution": "Some of these results are doubtful; see the notes after them.", "values": {"conductivity_W_per_m_K": null}, "structure": {"cell": {"a": 8.15, "b": 5.156, "c": 15.831, "beta": 90.69}, "sites": [["Ba", "4e", 0, 0.0232, 0.25], ["Cu", "4a", 0, 0, 0], ["Se", "8f", 0.1397, 0.4941, 0.4099], ["O", "8f", 0.0253, 0.2875, 0.0794], ["O", "8f", 0.0414, 0.2118, 0.9034], ["O", "8f", 0.1827, 0.4538, 0.3073]], "relaxed_in": "r²SCAN", "starting_structure": "a measured one from the Crystallography Open Database"}, "ground_state": {"method": "r²SCAN", "program": "dft", "energy_above_hull_meV_per_atom": 0, "magnetic_order": "antiferromagnetic"}, "notes_on_the_results": {"notes": ["The conductivity isn't settled, since at 600 K the calculated widths of its phonons are on average 8.8% of their frequencies, and we trust this perturbation theory only up to 8%. Without four-phonon scattering, whose calculated rates are unsure once they are so high, the mean width would be 5.1%. The fitted force constants give no imaginary phonon.", "The solution itself came to 0.97 W/(m K), as a mean over directions. That and the figures below may be far off, and count as no values. In our tests, crystals that were too anharmonic mostly came out at 0.4 to 0.9 times their measured conductivities, but CuI at 4 times. The force constants were fitted to the forces in 36 randomly displaced supercells, with Born charges found by perturbation theory with PBEsol+U, on the crystal as relaxed in that, with a U of 7 eV on Cu.", "By direction, the solution came to 0.64 W/(m K) along a, 1.28 along b and 1.00 along c, and its principal values are 0.48, 1.16 and 1.28. The lowest lies 29° from the normal to b and c.", "The forces are those of the antiferromagnetic state that was calculated, at 0 K. Its spins then have less symmetry than the crystal, so the fit averages the force constants over their domains, and misses the harmonic forces by 0.5%. Heat that the spins carry is left out, and so is their scattering of phonons. That scattering would lower the lattice's part, above all where the spins are disordered. In our test at 300 K, MnF₂, MnO and MnTe, and NiO and Fe₂O₃ with a U, came out at 0.7 to 1.4 times their measured conductivities, but Cr₂O₃ at 3.4 times.", "The heat capacity is 2.31 MJ/(m³ K). In displacements as large as classical thermal motion's, the cubic forces are 24% of the harmonic ones. The strongest bonds set that figure, which says little of a loosely held atom. Over all the modes, most of which carry little heat, the phonons' widths are on average 8.8% of their frequencies, and would be 5.1% without four-phonon scattering. Four-phonon collisions make 35% of the scattering of those that carry the heat.", "Half of the heat is carried by phonons below 46 cm⁻¹, and nine tenths below 276, in a spectrum that reaches 839 and whose widest gap runs from 563 to 654. Half is carried by free paths of over 2.8 nm, in modes that hold 1.7% of the heat capacity. Half is carried by phonons that are faster than 1.8 km/s, and half by those that live longer than 1.6 ps. These medians follow whichever modes still carry the heat, so more scattering can raise them. Those figures are of the mean over directions. In the worst one, half of the heat is carried by modes that hold 0.48% of the heat capacity, and the carriers' velocities have a median component that way of 1.2 km/s, and their lifetimes a median of 2.8 ps. In the best, those are 3.5%, 1.6 km/s and 0.48 ps.", "By frequency, in steps of 50 cm⁻¹ from zero, the shares of the heat are 53, 19, 5, 9, 3, 3, 1, 1, 1 and 1%, with 5% above 500. By branch, counted from the lowest at each wavevector, the first 6 carry 16, 18, 11, 9, 5 and 4%, and the other 54 together 37%.", "These are the 8 modes with the largest shares of the heat on this mesh of 378 wavevectors, each with its number of equivalent wavevectors, its frequency, speed and lifetime, and their joint share: branch 3 at q = (1/7, 0, 0), ×2, 20 cm⁻¹, 3.7 km/s, 16 ps, 3.8%; branch 1 at q = (1/7, 0, 0), ×2, 9 cm⁻¹, 2.0 km/s, 35 ps, 2.4%; branch 2 at q = (1/7, 0, 0), ×2, 10 cm⁻¹, 1.8 km/s, 38 ps, 2.1%; branch 2 at q = (0, 0, 1/3), ×2, 19 cm⁻¹, 2.7 km/s, 10 ps, 1.9%; branch 2 at q = (1/7, 1/9, 0), ×4, 21 cm⁻¹, 2.8 km/s, 5.2 ps, 1.6%; branch 2 at q = (0, 1/9, 0), ×2, 21 cm⁻¹, 2.8 km/s, 8.5 ps, 1.6%; branch 1 at q = (0, 1/9, 0), ×2, 10 cm⁻¹, 1.5 km/s, 25 ps, 1.4%; branch 1 at q = (0, 0, 1/3), ×2, 12 cm⁻¹, 1.8 km/s, 17 ps, 1.3%. The modes nearest Γ also stand for the longer waves that the mesh misses, so their shares, and those of the lowest frequencies, depend on the mesh. The four-phonon rates are sampled at random, so the lifetime and share of a mode that is scattered mostly that way can be far off.", "It would be 37% higher without four-phonon scattering, the same with one isotope of each element, and the same by relaxation times, which treat every collision as resisting the flow. Tunnelling between modes gives 43% of it, or 0.42 W/(m K), which is left out of the shares of the heat above. Our own correction for the longest sound waves, which phono3py's mesh samples poorly, gives 7% of the conductivity. In grains of 100 nm, whose walls scatter every phonon, it is 0.92 W/(m K), or 95% as much. Of the heat in those grains, tunnelling aside, half is carried below 52 cm⁻¹ and nine tenths below 300, and the lowest three branches carry 41%. With the bulk crystal's tunnelling, the conductivity within such a grain is 0.57 W/(m K) along a, 1.25 along b and 0.94 along c. Tunnelling isn't calculated again for the mean values without four-phonon scattering, with one isotope of each element and in grains, but is held at 0.42 W/(m K).", "By the fitted force constants, the lowest optical mode at Γ is 31 cm⁻¹, moving the atoms mostly along a, with 49% of its kinetic energy on Ba, 27% on Se and 23% on O (11% on O3); and the lowest mode of the waves that double the cell, at q = (0, 0, 1/2), is 18 cm⁻¹, moving the atoms mostly along a, with 34% of its kinetic energy on Ba, 33% on Se, 22% on O and 11% on Cu. Under 40 cm⁻¹ the fit can be off by tens of cm⁻¹, and can hide a weak instability.", "At 600 K its phonons are strongly damped. Heat then also shifts their frequencies, which is left out, and can change the value by a third or more.", "A separate calculation of its harmonic spectrum, by frozen waves, found no imaginary mode at its own wavevectors.", "The remaining notes are on the crystal's structure and ground state.", "Without a U, the gap in r²SCAN of a compound with moments on an open d shell can be several times too narrow."]}, "run_times": {"this_property": ["Drawing of randomly displaced supercells: 3 s on 4 vCPUs (AMD EPYC).", "r²SCAN single point, 40 runs (spin-polarised): from 44 s (160 atoms, 2 k-points) to 4.5 min (200 atoms, 2×2×2 k-mesh) on 16 vCPUs (AMD EPYC), summing to 56 min.", "PBEsol+U single point, 3 runs (40 atoms, spin-polarised): from 13 s (16 k-points) to 50 s (64 k-points) on 16 vCPUs (AMD EPYC), summing to 81 s.", "PBEsol+U search for the lowest filling of the orbitals (40 atoms, 6 k-points, spin-polarised, light settings): 46 s on 4 vCPUs (AMD EPYC).", "PBEsol+U relaxation (40 atoms, 16 k-points, spin-polarised, 8 steps): 38 s on 16 vCPUs (AMD EPYC).", "PBEsol+U single point with band energies, 2 runs (40 atoms, 64 k-points, spin-polarised): 74 s (bands at 59 k-points) and 1.9 min (bands at 73 k-points) on 16 vCPUs (AMD EPYC).", "PBEsol+U DFPT permittivity and Born charges with their ground state (40 atoms, 24 k-points, 6×6×6 k-mesh for the field's response in a reduced basis, spin-polarised): 33 min on 32 vCPUs (Intel Xeon).", "phono3py and FourPhonon, phonon Boltzmann transport with three-phonon scattering and randomly sampled four-phonon processes, after a fit of force constants to given forces (20 atoms, 378 three-phonon q-points): 8.9 min on 16 vCPUs (AMD EPYC).", "Together these used 37 vCPU-hours."]}}